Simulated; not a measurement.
{"formula": "SrAu2Sn", "space_group": "P6_3/mmc", "property": "electric field gradients and quadrupole couplings", "method": {"name": "r²SCAN", "program": "dft", "known_error": "These runs use's own PAW data, which differ from the ground state's."}, "notes": ["The gradients are for atoms at rest. Vzz is the tensor's principal value of largest size. A coupling is the size of eQVzz/h, for the isotope's tabulated quadrupole moment Q (Stone, IAEA, INDC(NDS)-0833, 2021).", "Spin–orbit coupling is left out, which can move the gradients at and beside Au and Sn. In our tests it moved some heavy elements' by next to nothing, and Bi's in Bi₂Se₃ by over half."], "caution": "Some of these results are doubtful; see the notes after them.", "structure": {"cell": {"a": 4.721, "c": 10.452}, "sites": [["Sr", "2c", "1/3", "2/3", 0.25], ["Au", "4f", "1/3", "2/3", 0.5777], ["Sn", "2a", 0, 0, 0]], "relaxed_in": "r²SCAN", "starting_structure": "a calculated one from the Alexandria database"}, "values": {"sites": {"Sr": {"Vzz_1e21_V_per_m2": -1.39, "asymmetry": 0.0, "isotope": "87Sr", "quadrupole_coupling_size_MHz": 10.3, "highest_NQR_line_MHz": 1.71}, "Au": {"Vzz_1e21_V_per_m2": 13.6, "asymmetry": 0.0, "Vzz_axis": "along c", "isotope": "197Au", "quadrupole_coupling_size_MHz": 180, "highest_NQR_line_MHz": 89.8}, "Sn": {"Vzz_1e21_V_per_m2": -3.29, "asymmetry": 0.0}}}, "ground_state": {"method": "r²SCAN", "program": "dft", "energy_above_hull_meV_per_atom": 59, "magnetic_order": "none"}, "notes_on_the_results": {"notes": ["By Löwdin's projections in the DFT code, Au's d orbitals hold 9.69 electrons, and dxy + dx²−y² − (dxz + dyz)/2 − dz² is −0.05, with z along the axis of Vzz. These counts move charge from anions to cations, so they compare only between sites with like neighbours, and to about 0.03 electron. A positive imbalance makes Vzz more positive, but uneven p orbitals, which aren't counted, often outweigh it.", "The gradient at Au is less sure than the known error says. Those of linear gold(I) were 11 to 38% too small, and those of square-planar gold(III) up to 1.9 mm/s off, most of all where the measured one is near zero.", "At Sr and Sn, a coarser mesh of k-points may change the gradient by up to a quarter, or by 0.04 × 10²¹ V/m² where it is small.", "The remaining notes are on the crystal's structure and ground state.", "Another structure of this formula, one from Alexandria in space group Pnma, lies 29 meV per atom below the crystal."]}, "run_times": {"this_property": ["r²SCAN single point with electric field gradients (8 atoms, 2,312 k-points): 2.1 min on 4 vCPUs (Intel Xeon).", "r²SCAN single point with electric field gradients on a coarser k-mesh as a check (8 atoms, 1,176 k-points): 79 s on 4 vCPUs (Intel Xeon).", "r²SCAN single point (8 atoms, 605 k-points): 33 s on 4 vCPUs (Intel Xeon).", "Together these used 16 vCPU-minutes."]}}